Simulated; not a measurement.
{"formula": "SrFe3(P2O7)2", "space_group": "P2_1/c", "property": "magnetic ground state among collinear orders", "method": {"name": "r²SCAN+U (U = 2.5 eV on Fe)", "program": "dft", "known_error": "On oxides and halides with a U in our tests, it told rightly whether a magnet has a net moment or is an antiferromagnet in 158 of 184, missed measured ordered moments by 0.3 μB on average, and gave an order to 10 of 11 that really have none. Its competing phases and elements may have used one too. Put on one zero, their energies agreed within 0.13 meV per atom in nine of ten, but about one magnetic run in fifty ended in another state."}, "notes": ["The moments are spins alone, and a site's is that within a sphere whose radius is about 0.4 of its atom's shortest bond.", "A label such as Fe1 counts that element's sites, in the structure's order.", "In our tests on oxides, the gap in r²SCAN with a U missed measured ones by 0.5 eV on average, and was about as often too wide as too narrow."], "caution": "Some of these results are doubtful; see the notes after them.", "values": {"magnetic_order": "antiferromagnetic", "kind_of_order_is_decided_in_this_method": true, "net_moment_μB_per_formula_unit": 0.0, "site_moments_μB": {"Fe1": [3.5, -3.5], "Fe2": [3.48, -3.48], "O4": [0.03, -0.03], "O6": [0.04, -0.04], "O7": [0.04, -0.04]}, "list_of_orders": [{"order": "the ground state's order (spins opposed in none of the Fe1–Fe2 pairs at 3.22 Å, all at 4.82 Å and none of the Fe2–Fe2 pairs at 5.29 Å)", "energy_meV_per_magnetic_atom": -2.2}, {"order": "spins opposed in none of the Fe1–Fe2 pairs at 3.22 Å, all at 4.82 Å and all of the Fe2–Fe2 pairs at 5.29 Å", "energy_meV_per_magnetic_atom": -1.8}, {"order": "spins opposed in none of the Fe1–Fe2 pairs at 3.22 Å, none at 4.82 Å and all of the Fe2–Fe2 pairs at 5.29 Å", "energy_meV_per_magnetic_atom": -1.2}, {"order": "parallel spins", "energy_meV_per_magnetic_atom": 0}, {"order": "spins opposed in all of the Fe1–Fe2 pairs at 3.22 Å, all at 4.82 Å and none of the Fe2–Fe2 pairs at 5.29 Å", "energy_meV_per_magnetic_atom": 1.1}]}, "structure": {"cell": {"a": 7.569, "b": 7.756, "c": 9.605, "beta": 112.14}, "sites": [["Sr", "2a", 0, 0, 0], ["Fe", "2b", 0.5, 0, 0], ["Fe", "4e", 0.3104, 0.1236, 0.4715], ["P", "4e", 0.1026, 0.0544, 0.7033], ["P", "4e", 0.3875, 0.7048, 0.1932], ["O", "4e", 0.0971, 0.5108, 0.8049], ["O", "4e", 0.1171, 0.1789, 0.5876], ["O", "4e", 0.184, 0.6302, 0.1794], ["O", "4e", 0.2245, 0.1116, 0.865], ["O", "4e", 0.3416, 0.6246, 0.6099], ["O", "4e", 0.4713, 0.578, 0.1141], ["O", "4e", 0.5002, 0.7163, 0.3618]], "relaxed_in": "r²SCAN+U (U = 2.5 eV on Fe)", "starting_structure": "a calculated one from the Materials Project"}, "ground_state": {"method": "r²SCAN+U", "program": "dft", "energy_above_hull_meV_per_atom": 0}, "notes_on_the_results": {"notes": ["By their coarse meshes of k-points, the list's energies can be several meV off.", "Spins are parallel out to 3.32 Å, and opposed in all of the Fe1–Fe2 pairs at 4.82 Å and in none at 5.02 Å. The spins form alternating (001) layers, 4.4 Å apart.", "This is the lowest state found from 19 collinear starts. The list's distances and energies, per Fe, are from rougher runs with fewer k-points, on the structure relaxed from parallel spins. With the full k-points, and relaxed only where that promised a gain, this state lies 2.2 meV per Fe below parallel spins. Relaxing this order promised next to no gain, so its structure is the one to which the parallel start relaxed. The list leaves out further states, from −0.6 up.", "The electrons with a U may settle in several states, and this is the lowest that a search found in this cell."]}}